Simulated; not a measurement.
{"formula": "CaMg2FeH8", "space_group": "P-3m1", "property": "elastic stiffness", "method": {"name": "r²SCAN, from the stresses under strains of about 1% with the atoms relaxed, at 0 K", "program": "dft", "known_error": "In our tests of r²SCAN on semiconductors and insulators without moments, the bulk modulus was typically 6% from the measured one (167 crystals), and the shear modulus 4%, mostly too high (57)."}, "notes": ["The constants are the independent ones, in Voigt's notation, with x along a and y in the plane of a and b.", "The first three moduli are a polycrystal's, as Hill's means of Reuss's and Voigt's bounds, and they give the sound speeds and the Debye temperature. The hydrostatic bulk modulus is a single crystal's, in the limit of zero pressure. The minimum conductivity is Cahill's estimate of what vibrations alone would carry in the same solid fully disordered, at high temperature, and isn't the crystal's.", "An elastically stable crystal can still have unstable vibrations.", "The remaining notes are on the crystal's structure and ground state.", "The gap in r²SCAN is typically 20 to 30% too narrow, by our tests."], "values": {"bulk_modulus_GPa": 59.6, "shear_modulus_GPa": 51.3, "young_modulus_GPa": 120, "poisson_ratio": 0.17, "elastically_stable": true, "elastic_constants_GPa": {"C11": 139, "C12": 26.2, "C13": 25.8, "C33": 107, "C44": 49.7, "C14": 1.2}, "density_g_per_cm3": 2.42, "hydrostatic_bulk_modulus_GPa": 59.2, "bulk_modulus_bounds_GPa": [59.2, 60.0], "shear_modulus_bounds_GPa": [51.1, 51.6], "universal_anisotropy_index": 0.06, "bulk_over_shear_modulus": 1.16, "young_moduli_along_x_y_z_GPa": [129, 129, 99.2], "linear_compressibilities_along_x_y_z_per_TPa": [4.98, 4.98, 6.92], "longitudinal_sound_speed_km_per_s": 7.28, "transverse_sound_speed_km_per_s": 4.61, "mean_sound_speed_km_per_s": 5.07, "debye_temperature_K": 733, "minimum_lattice_thermal_conductivity_W_per_m_K": 2.2}, "structure": {"cell": {"a": 4.429, "c": 6.167}, "sites": [["Ca", "1a", 0, 0, 0], ["Mg", "2d", "1/3", "2/3", 0.3695], ["Fe", "1b", 0, 0, 0.5], ["H", "2d", "1/3", "2/3", 0.0646], ["H", "6i", 0.1618, 0.8382, 0.6517]], "relaxed_in": "r²SCAN", "starting_structure": "a calculated one, made by putting other elements into a structure from the Materials Project or the Crystallography Open Database and relaxing it with the learned potential PET-OMat"}, "ground_state": {"method": "r²SCAN", "program": "dft", "energy_above_hull_meV_per_atom": 6, "magnetic_order": "none"}, "run_times": {"this_property": ["r²SCAN relaxation in a fixed cell for the elastic constants, 4 runs (12 atoms, 240 k-points): from 4 s to 6 s (both of those: 4 steps) on 16 vCPUs (AMD EPYC), summing to 18 s.", "r²SCAN relaxation in a fixed cell for the elastic constants (12 atoms, 240 k-points, 2 steps): 5 s on 4 vCPUs (AMD EPYC).", "Together these used 5.1 vCPU-minutes."]}}